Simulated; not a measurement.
{"formula": "CsAgCdTe2", "space_group": "I-4m2", "property": "spin–orbit splittings at the band edges", "method": {"name": "r²SCAN with spin–orbit coupling", "program": "dft", "known_error": "In our tests on 11 semiconductors with no atom heavier than tellurium, r²SCAN's split-off energies were typically 5% under the measured ones (in Carrier and Wei, arXiv:cond-mat/0403409), while its gaps are usually too narrow, and its spin splittings have had only one test against measurement (Sakano et al., arXiv:1205.3005)."}, "notes": ["The bands, and so the gap, were made self-consistent with spin–orbit coupling, with no atom moved.", "The remaining notes are on the crystal's structure and ground state.", "r²SCAN+rVV10 puts Cu's and Ag's filled d levels too high, so such a compound's gap is typically 0.6 to 1.1 eV too narrow, and can close.", "With spin–orbit coupling a gap in r²SCAN+rVV10 is usually too narrow, so it needn't be nearer the real one than the gap without."], "structure": {"cell": {"a": 4.586, "c": 15.754}, "sites": [["Cs", "2a", 0, 0, 0], ["Ag", "2c", 0, 0.5, 0.25], ["Cd", "2d", 0, 0.5, 0.75], ["Te", "4e", 0, 0, 0.3619]], "relaxed_in": "r²SCAN+rVV10", "starting_structure": "a guess, made by putting other elements into another crystal's structure, and relaxing or resizing it with learned potentials"}, "values": {"r²SCAN_gap_without_the_coupling_eV": 1.5, "r²SCAN_gap_with_the_coupling_eV": 1.29, "valence_top_at": "Γ", "conduction_bottom_at": "Γ", "valence_split_off_energy_eV": 0.68, "valence_spin_splitting_meV": 0, "valence_spin_splitting_coefficient_α_eV_Å": 0.06, "conduction_spin_splitting_meV": 0, "conduction_spin_splitting_coefficient_α_eV_Å": 0.18}, "ground_state": {"method": "r²SCAN+rVV10", "program": "dft", "energy_above_hull_meV_per_atom": 0, "magnetic_order": "none"}, "notes_on_the_results": {"notes": ["Without the coupling, the valence edge at Γ has three levels within 192 meV. With it, the second pair of levels there lies 102 meV lower than the first, and the third 746 meV lower. That fits one threefold level which the crystal field has split, with a split-off energy of 676 meV, though the levels' orbitals weren't examined.", "Without the coupling, the conduction edge isn't a threefold level that lies clear of the other bands, so it gets no split-off energy.", "Spins at the valence edge: the band's two branches lie within 1 meV of each other. Near Γ they part by 2αk, with a linear coefficient α of 0.06 eV Å across [0 0 1] and next to nothing along it. The two branches carry next to no spin.", "Spins at the conduction edge: the band's two branches lie within 1 meV of each other. Near Γ they part by 2αk, with a linear coefficient α of 0.18 eV Å across [0 0 1] and next to nothing along it. The spins turn the opposite way to k as k goes round the point, in Dresselhaus's pattern. Their component along any one axis makes up at most 50% of their squared length, with each direction of k weighted by its splitting squared. Rashba's pattern makes up 0% of the spins' squared length, with the same weights."]}, "run_times": {"this_property": ["r²SCAN single point, 2 runs (5 atoms): 5 s (75 k-points) and 6 s (243 k-points) on 4 vCPUs (AMD EPYC).", "r²SCAN single point with band energies, 6 runs (5 atoms, 75 k-points): from 4 s (bands at 3 k-points) to 16 s (bands at 54 k-points) on 4 vCPUs, summing to 45 s.", "r²SCAN+SOC single point with band energies (5 atoms, 75 k-points, with a search for the band edges over many further k-points): 10 s on 16 vCPUs (AMD EPYC).", "Together these used 6.4 vCPU-minutes."]}}